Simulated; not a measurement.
{"case": "Mg in place of Al or Ga at the interface of AlN on GaN(0001)", "method": "The results below are calculated by density functional theory, and not measured. Each follows the name of its functional. The learned potential PET-MAD relaxed 70 starting structures. From its lowest and displacements of the best, r²SCAN in our DFT code (PAW, 500 eV, Gaussian smearing of 0.1 eV) relaxed 18 to 0.02 eV/Å on a shifted 4×4 k-mesh, and gave the listed sites' values on 10×10. The cell keeps the clean superlattice's size. HSE06, also in our DFT code, ran on the whole cell at r²SCAN's structures. Its value is its difference from r²SCAN on 4×4, added to r²SCAN's. Taking that on 3×3 instead moves the energies and shifts that are given by up to 0.02 eV. For 2 of HSE06's sites our DFT code warned that a state with a gap or unpaired electrons might lie lower, which wasn't pursued. Band edges are the bulk crystal's in the same functional, placed in the cell by the potential at its atoms. A site has spin only where a moment is given, but HSE06 also allows it on the others that have no wide gap. Nothing has spin–orbit coupling.", "check_against_measurements": "Eight partition energies, of B, P and As between Si or Ge and SiGe and of Be and Zn at junctions on GaAs and InP, were compared with values worked out from measured concentrations, after scaling to the measured alloy where that differed. r²SCAN had the preferred side right in all eight and missed them by 0.05 eV (root mean square), and HSE06 by 0.07 eV, against 0.12 eV for guessing no preference. Arsenic was tested only against Ge, and the values on Si are means over two ordered alloys, of which that with 25% Ge gave P no preference. No measurement tested the segregation energies to the interface itself, the shifts, the offsets, any interstitial, any other dopant or host, or any other sort of junction.", "numerical_checks": "In 13 cases at such junctions, r²SCAN single points in VASP came within 0.02 eV of our DFT code's for one segregation energy each and any shift, and a finer k-mesh moved those by up to 0.02 eV. A longer search found no lower site for that energy. In eight more, with Li, Na, Cu, Br, Tl, Pb, Sc and Cd, r²SCAN in VASP came within 0.03 eV.", "limits": "This is one ordered interface at 0 K, with one dopant atom in each cell. It has no steps, dislocations, vacancies, clusters or second phases, which can dominate a real sample, and nothing tests whether so much of the dopant would dissolve.", "interface": "Calculated figures here are r²SCAN's, unless another method is named. The cell is a coherent (0001) superlattice of 23 Å of GaN and 22 Å of AlN, in the wurtzite structure, at r²SCAN's lattice constant of GaN (a = 3.183 Å). The AlN is stretched by 2.4% in the plane. The two interfaces have opposite polarisation charges, and the doped one, in the cell's middle, has the AlN on the Ga-polar face. In the clean cell no carriers screen those charges, so an electron's energy changes by −0.52 eV/nm upwards through the GaN and by +0.58 through the AlN. These fields depend on the layers' thicknesses, and a dopant's carriers can screen them. The atoms and the period were relaxed in r²SCAN from the ideal lattice's sites. No intermixed or stepped interface was tried, and there are no dislocations.", "definitions": "The segregation energy is that of the cell with Mg on the lowest site found at the interface, less that with it on the lowest found in one side's interior, both in place of Al or Ga. It is negative where the dopant prefers the interface, which reaches from about 3.8 Å under the boundary to 2.5 Å over it. The boundary is the height at which GaN, below, meets AlN. The energies in sites count from that lowest site at the interface. Every cell is neutral and has one dopant, so in an interior too the dopants form a sheet. Its carriers can pass to the other side, 1 to 2 nm away, so that reference isn't a bulk crystal's at a set Fermi level. The shift is the rise that the dopant gives to the bands of AlN against those of GaN, from the electrostatic potential at each side's deep atoms, followed along its slope to the boundary. Only one of the cell's two interfaces is doped. An offset is the edge of AlN less that of GaN. Sites that replace different atoms are compared at the chemical potentials that the crystals GaN and AlN set. It wasn't tried in place of N or as an interstitial, where it may lie lower.", "warnings": ["There is no value at a lower density, so how far the results are from a lone dopant's is untested.", "Some of these results are doubtful; see the notes after them."], "dopant_density_in_1e14_per_cm2": 2.85, "segregation_energy_eV": {"from the interior of GaN": {"r2SCAN": -0.07, "HSE06": -0.06}, "from the interior of AlN": {"r2SCAN": -0.24, "HSE06": -0.23}}, "band_offset_shift_eV": {"r2SCAN": null, "HSE06": null}, "lowest_site_at_the_interface": {"relaxed_in": "r2SCAN", "place": "the first atomic layer of GaN", "sort": "in place of Ga", "height_over_the_boundary_A": -1.0, "neighbours": "4 N at 2.03 to 2.04 Å", "replaces_atom": 69, "moment_muB": {"r2SCAN": 0.6}}, "partition_energy_eV": {"inside AlN less inside GaN": {"r2SCAN": 0.17, "HSE06": 0.17}}, "band_offsets_eV": {"r2SCAN": {"clean": {"valence": -0.5, "conduction": 1.51}}, "HSE06": {"clean": {"valence": -0.48, "conduction": 1.39}}}, "sites": [{"relaxed_in": "r2SCAN", "place": "the interior of GaN", "sort": "in place of Ga", "height_over_the_boundary_A": -11.3, "neighbours": "4 N at 2.03 Å", "replaces_atom": 37, "moment_muB": {"r2SCAN": 0.5}, "counts_as_the_interface": false, "energy_eV": {"r2SCAN": 0.07, "HSE06": 0.06}}, {"relaxed_in": "r2SCAN", "place": "the fifth atomic layer of GaN", "sort": "in place of Ga", "height_over_the_boundary_A": -6.1, "neighbours": "4 N at 2.03 Å", "replaces_atom": 53, "moment_muB": {"r2SCAN": 0.4}, "counts_as_the_interface": false, "energy_eV": {"r2SCAN": 0.04}}, {"relaxed_in": "r2SCAN", "place": "the third atomic layer of GaN", "sort": "in place of Ga", "height_over_the_boundary_A": -3.5, "neighbours": "4 N at 2.03 Å", "replaces_atom": 61, "moment_muB": {"r2SCAN": 0.5}, "counts_as_the_interface": true, "energy_eV": {"r2SCAN": 0.01, "HSE06": null}, "band_offset_shift_eV": {"r2SCAN": null, "HSE06": null}}, {"relaxed_in": "r2SCAN", "place": "the first atomic layer of GaN", "sort": "in place of Ga", "height_over_the_boundary_A": -1.0, "neighbours": "4 N at 2.03 to 2.04 Å", "replaces_atom": 69, "moment_muB": {"r2SCAN": 0.6}, "counts_as_the_interface": true, "energy_eV": {"r2SCAN": 0.0, "HSE06": 0.0}, "band_offset_shift_eV": {"r2SCAN": null, "HSE06": null}}, {"relaxed_in": "r2SCAN", "place": "the second atomic layer of AlN", "sort": "in place of Al", "height_over_the_boundary_A": 1.5, "neighbours": "4 N at 2.04 to 2.05 Å", "replaces_atom": 77, "moment_muB": {"r2SCAN": 0.6}, "counts_as_the_interface": true, "energy_eV": {"r2SCAN": 0.03}, "band_offset_shift_eV": {"r2SCAN": null}}, {"relaxed_in": "r2SCAN", "place": "the interior of AlN", "sort": "in place of Al", "height_over_the_boundary_A": 11.4, "neighbours": "4 N at 2.04 to 2.06 Å", "replaces_atom": 109, "moment_muB": {"r2SCAN": 0.8}, "counts_as_the_interface": false, "energy_eV": {"r2SCAN": 0.24, "HSE06": 0.23}}], "change_in_an_electrons_potential_energy": {"about": "In r²SCAN, with the dopant on that lowest site: the median over the other atoms in slices of 4 Å, against the deep atoms of GaN.", "height_over_the_boundary_A": [-22, -18, -14, -10, -6, -2, 2, 5, 10, 14, 18, 21], "eV": [-0.24, -0.25, -0.13, 0.06, 0.33, 0.76, 0.8, 0.65, 0.44, 0.24, 0.02, -0.1]}, "why_null": ["For r²SCAN's shift, HSE06's shift and a shift in sites: the doped cell has a partly filled band or bent bands, so that the shift depends on where it's read.", "For an energy in sites: a run gave no sound result."], "structures": {"about": "Cartesian positions in Å, both relaxed in r²SCAN. The doped one has the lowest site at the interface, and began from PET-MAD's relaxed structure. Atoms count from 1.", "cell": [[6.3656, 0.0, 0.0], [-3.1828, 5.5127, 0.0], [0.0, 0.0, 45.472]], "boundary_z": 23.05, "clean": ["N 0.000 1.838 0.713", "N -1.592 4.595 0.713", "N 3.182 1.838 0.712", "N 1.591 4.595 0.713", "Ga 1.591 0.920 1.349", "Ga -0.001 3.676 1.349", "Ga 4.774 0.920 1.349", "Ga 3.182 3.676 1.349", "N 1.591 0.919 3.311", "N -0.001 3.676 3.312", "N 4.774 0.919 3.312", "N 3.182 3.676 3.312", "Ga -0.001 1.838 3.937", "Ga -1.592 4.595 3.937", "Ga 3.182 1.838 3.937", "Ga 1.591 4.594 3.937", "N -0.001 1.838 5.900", "N -1.592 4.594 5.900", "N 3.182 1.838 5.900", "N 1.591 4.594 5.900", "Ga 1.591 0.919 6.526", "Ga -0.001 3.676 6.526", "Ga 4.774 0.919 6.526", "Ga 3.182 3.676 6.526", "N 1.591 0.919 8.490", "N -0.001 3.676 8.490", "N 4.774 0.919 8.490", "N 3.182 3.676 8.490", "Ga -0.001 1.838 9.115", "Ga -1.592 4.594 9.115", "Ga 3.182 1.838 9.115", "Ga 1.591 4.594 9.115", "N -0.001 1.838 11.079", "N -1.592 4.594 11.079", "N 3.182 1.838 11.079", "N 1.591 4.594 11.079", "Ga 1.591 0.919 11.705", "Ga -0.001 3.676 11.705", "Ga 4.773 0.919 11.705", "Ga 3.182 3.676 11.705", "N 1.590 0.919 13.668", "N -0.001 3.676 13.668", "N 4.773 0.919 13.668", "N 3.182 3.676 13.668", "Ga -0.001 1.838 14.294", "Ga -1.593 4.594 14.294", "Ga 3.182 1.838 14.294", "Ga 1.590 4.594 14.294", "N -0.001 1.838 16.258", "N -1.593 4.594 16.258", "N 3.182 1.838 16.258", "N 1.590 4.594 16.258", "Ga 1.590 0.919 16.884", "Ga -0.001 3.675 16.884", "Ga 4.773 0.919 16.884", "Ga 3.181 3.675 16.884", "N 1.590 0.919 18.848", "N -0.001 3.675 18.848", "N 4.773 0.919 18.848", "N 3.181 3.675 18.848", "Ga -0.001 1.838 19.473", "Ga -1.593 4.594 19.473", "Ga 3.181 1.837 19.473", "Ga 1.590 4.594 19.473", "N -0.001 1.837 21.437", "N -1.593 4.594 21.437", "N 3.181 1.837 21.437", "N 1.590 4.594 21.437", "Ga 1.590 0.919 22.066", "Ga -0.001 3.675 22.065", "Ga 4.773 0.918 22.066", "Ga 3.181 3.675 22.066", "N 1.590 0.918 24.035", "N -0.002 3.675 24.034", "N 4.773 0.918 24.034", "N 3.181 3.675 24.034", "Al -0.002 1.837 24.591", "Al -1.593 4.594 24.591", "Al 3.181 1.837 24.591", "Al 1.590 4.594 24.591", "N -0.001 1.837 26.488", "N -1.593 4.593 26.489", "N 3.181 1.837 26.489", "N 1.590 4.593 26.488", "Al 1.590 0.918 27.055", "Al -0.001 3.675 27.055", "Al 4.773 0.918 27.055", "Al 3.182 3.675 27.055", "N 1.590 0.918 28.951", "N -0.001 3.675 28.951", "N 4.773 0.918 28.951", "N 3.182 3.675 28.951", "Al -0.001 1.837 29.517", "Al -1.592 4.594 29.517", "Al 3.182 1.837 29.517", "Al 1.590 4.594 29.517", "N -0.001 1.837 31.413", "N -1.592 4.594 31.413", "N 3.182 1.837 31.413", "N 1.590 4.594 31.413", "Al 1.591 0.919 31.979", "Al -0.001 3.675 31.979", "Al 4.773 0.919 31.979", "Al 3.182 3.675 31.978", "N 1.591 0.919 33.874", "N -0.001 3.675 33.874", "N 4.774 0.919 33.874", "N 3.182 3.675 33.874", "Al -0.001 1.838 34.440", "Al -1.592 4.594 34.440", "Al 3.182 1.838 34.440", "Al 1.591 4.594 34.440", "N -0.001 1.838 36.336", "N -1.592 4.594 36.336", "N 3.182 1.838 36.336", "N 1.591 4.594 36.336", "Al 1.591 0.919 36.902", "Al -0.001 3.676 36.902", "Al 4.774 0.919 36.902", "Al 3.182 3.676 36.902", "N 1.591 0.920 38.798", "N -0.001 3.676 38.798", "N 4.774 0.919 38.798", "N 3.182 3.676 38.798", "Al -0.001 1.838 39.364", "Al -1.592 4.595 39.364", "Al 3.182 1.838 39.364", "Al 1.591 4.595 39.364", "N -0.001 1.838 41.260", "N -1.592 4.595 41.260", "N 3.182 1.838 41.260", "N 1.591 4.595 41.260", "Al 1.591 0.919 41.826", "Al -0.001 3.676 41.826", "Al 4.774 0.919 41.826", "Al 3.182 3.676 41.826", "N 1.591 0.920 43.722", "N -0.001 3.676 43.722", "N 4.774 0.920 43.722", "N 3.182 3.676 43.722", "Al 0.000 1.838 44.286", "Al -1.592 4.595 44.286", "Al 3.182 1.838 44.286", "Al 1.591 4.595 44.287"], "doped": ["N -0.002 1.837 0.702", "N -1.594 4.594 0.702", "N 3.181 1.837 0.702", "N 1.589 4.594 0.702", "Ga 1.589 0.919 1.333", "Ga -0.003 3.675 1.333", "Ga 4.771 0.919 1.333", "Ga 3.180 3.675 1.333", "N 1.590 0.918 3.298", "N -0.002 3.675 3.298", "N 4.772 0.918 3.298", "N 3.181 3.675 3.298", "Ga -0.001 1.837 3.926", "Ga -1.592 4.593 3.926", "Ga 3.182 1.837 3.926", "Ga 1.591 4.593 3.926", "N -0.002 1.837 5.886", "N -1.593 4.594 5.886", "N 3.181 1.837 5.886", "N 1.589 4.594 5.886", "Ga 1.589 0.919 6.520", "Ga -0.002 3.675 6.520", "Ga 4.772 0.919 6.520", "Ga 3.180 3.675 6.520", "N 1.589 0.918 8.476", "N -0.002 3.675 8.476", "N 4.772 0.918 8.476", "N 3.181 3.675 8.476", "Ga -0.002 1.837 9.112", "Ga -1.593 4.593 9.112", "Ga 3.181 1.837 9.112", "Ga 1.590 4.593 9.113", "N -0.002 1.837 11.066", "N -1.593 4.594 11.066", "N 3.181 1.837 11.066", "N 1.589 4.594 11.067", "Ga 1.589 0.918 11.705", "Ga -0.003 3.675 11.705", "Ga 4.772 0.919 11.705", "Ga 3.181 3.675 11.705", "N 1.589 0.918 13.657", "N -0.003 3.674 13.657", "N 4.772 0.919 13.657", "N 3.182 3.674 13.657", "Ga -0.001 1.837 14.299", "Ga -1.593 4.594 14.299", "Ga 3.180 1.837 14.299", "Ga 1.590 4.593 14.295", "N -0.001 1.837 16.250", "N -1.594 4.595 16.250", "N 3.179 1.837 16.250", "N 1.589 4.594 16.242", "Ga 1.589 0.919 16.902", "Ga 0.000 3.676 16.890", "Ga 4.772 0.916 16.890", "Ga 3.178 3.676 16.890", "N 1.589 0.918 18.855", "N 0.003 3.678 18.834", "N 4.772 0.913 18.834", "N 3.176 3.677 18.834", "Ga -0.012 1.843 19.500", "Ga -1.593 4.581 19.501", "Ga 3.192 1.843 19.501", "Ga 1.590 4.593 19.495", "N -0.061 1.871 21.419", "N -1.592 4.526 21.419", "N 3.240 1.870 21.419", "N 1.591 4.593 21.453", "Mg 1.590 0.918 22.122", "Ga -0.009 3.670 22.100", "Ga 4.772 0.927 22.100", "Ga 3.191 3.669 22.100", "N 1.590 0.918 24.165", "N -0.002 3.674 24.069", "N 4.773 0.919 24.069", "N 3.182 3.674 24.069", "Al 0.009 1.831 24.642", "Al -1.593 4.605 24.641", "Al 3.171 1.831 24.641", "Al 1.590 4.593 24.626", "N -0.012 1.843 26.547", "N -1.593 4.581 26.547", "N 3.192 1.843 26.547", "N 1.590 4.593 26.531", "Al 1.590 0.918 27.067", "Al -0.003 3.674 27.097", "Al 4.773 0.920 27.097", "Al 3.183 3.674 27.097", "N 1.590 0.918 28.983", "N 0.001 3.676 28.998", "N 4.773 0.916 28.998", "N 3.179 3.676 28.998", "Al 0.001 1.836 29.541", "Al -1.593 4.596 29.541", "Al 3.179 1.836 29.541", "Al 1.590 4.593 29.550", "N -0.001 1.837 31.447", "N -1.593 4.594 31.447", "N 3.180 1.837 31.447", "N 1.590 4.593 31.452", "Al 1.590 0.918 31.998", "Al -0.002 3.674 31.997", "Al 4.773 0.919 31.997", "Al 3.182 3.674 31.997", "N 1.590 0.918 33.902", "N -0.002 3.674 33.901", "N 4.773 0.919 33.901", "N 3.182 3.674 33.901", "Al -0.002 1.837 34.451", "Al -1.593 4.593 34.451", "Al 3.181 1.837 34.451", "Al 1.590 4.593 34.450", "N -0.002 1.837 36.355", "N -1.593 4.593 36.355", "N 3.181 1.837 36.355", "N 1.590 4.593 36.355", "Al 1.590 0.918 36.905", "Al -0.002 3.675 36.905", "Al 4.773 0.918 36.905", "Al 3.181 3.675 36.905", "N 1.590 0.918 38.809", "N -0.002 3.675 38.809", "N 4.773 0.918 38.809", "N 3.181 3.675 38.809", "Al -0.002 1.837 39.359", "Al -1.593 4.593 39.359", "Al 3.181 1.837 39.359", "Al 1.590 4.593 39.359", "N -0.002 1.837 41.263", "N -1.593 4.593 41.263", "N 3.181 1.837 41.263", "N 1.590 4.593 41.263", "Al 1.590 0.918 41.814", "Al -0.002 3.675 41.814", "Al 4.772 0.918 41.814", "Al 3.181 3.675 41.814", "N 1.590 0.918 43.718", "N -0.002 3.675 43.718", "N 4.773 0.918 43.718", "N 3.181 3.675 43.718", "Al -0.002 1.837 44.268", "Al -1.593 4.593 44.268", "Al 3.181 1.837 44.268", "Al 1.590 4.593 44.268"]}, "notes_on_the_results": {"warnings": ["The clean cell has a built-in field, so its band edges are followed to the boundary, and in r²SCAN its offsets change by 0.11 eV for each Å by which that is placed differently.", "The cell's built-in field acts on any carriers that the dopant frees, so its values depend on the layers' thickness."]}, "run_times": ["r²SCAN relaxation in our DFT code, 25 runs (144 atoms): 68 to 451 s each on 16 vCPUs (AMD EPYC).", "search of the dopant's sites with the learned potential PET-MAD (144 atoms): 176 s on 16 vCPUs (Intel Xeon).", "r²SCAN single point in our DFT code, 19 runs (4 to 144 atoms): 5 to 404 s each on 16 vCPUs (AMD EPYC).", "r²SCAN single point in our DFT code, 5 runs (144 atoms): 357 to 703 s each on 32 vCPUs (AMD EPYC).", "run in our DFT code that needed a larger machine, 3 runs (144 atoms): 485 to 701 s each on 32 vCPUs (AMD EPYC).", "r²SCAN single point in our DFT code (144 atoms): 813 s on 60 vCPUs (Intel Xeon).", "HSE06 single point in our DFT code, 4 runs (4 to 144 atoms): 8 to 205 s each on 16 vCPUs (AMD EPYC).", "HSE06 single point in our DFT code, 5 runs (144 atoms): 404 to 1,321 s each on 32 vCPUs (AMD EPYC).", "HSE06 single point in our DFT code, 2 runs (144 atoms): 446 to 2,060 s each on 60 vCPUs (AMD EPYC, Intel Xeon).", "HSE06 single point in our DFT code, with no result: 709 s on 32 vCPUs (AMD EPYC).", "r²SCAN band edges of a bulk crystal in our DFT code, 4 runs (4 atoms): 4 to 8 s each on 16 vCPUs (AMD EPYC).", "HSE06 band edges of a bulk crystal in our DFT code, 2 runs (4 atoms): 8 to 10 s each on 16 vCPUs (AMD EPYC)."]}